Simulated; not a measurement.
{"material": "amorphous P₀.₈Y₀.₂O₂.₃ on 3C-SiC", "family": "amorphous insulators on silicon, germanium and other cubic channels", "design": {"channel": "3C-SiC", "host": "P", "guest": "Y", "share": 0.2, "nitrogen": 0}, "what": "band alignment of amorphous P₀.₈Y₀.₂O₂.₃ and 3C-SiC(001), as the mean of 10 stacks", "method": "A stack is periodic, with two abrupt interfaces on 3C-SiC(001), and has no native oxide, interlayer, hydrogen or fixed charge. Both of the channel's faces end in Si. The insulator has just enough extra anions to take the electrons of the faces' cut bonds. The insulator was melted and quenched between the faces by the learned potential PET-MAD, with every mass set to 25 u, under restraints that keep the channel whole, its back bonds free of anions, the anions apart and the film unpolarised. Then r²SCAN relaxed it for up to about eight steps at one k-point, with the channel's inner planes held, and lined up the two sides by the potentials at their atoms. The insulator's edges are medians over 6 cells of the glass alone, which PET-MAD quenched and r²SCAN relaxed. They are from PBE0 with 1/ε∞ of exact exchange, in one snapshot of PET-MAD's zero-point and 300 K vibrations. The channel's edges are HSE06's at r²SCAN's lattice, with the valence edge raised as spin–orbit coupling raises r²SCAN's. The code is our DFT code, but for the channel's lattice and spin–orbit shift and the glass's ε∞, which are VASP's. The optical permittivity is from r²SCAN in VASP.", "check_against_measurements": {"summary": "This method failed its check, against internal photoemission from one group on 12 channels and photoemission from seven groups on silicon. Between channels, a change in the insulator's conduction edge over the channel's valence edge was 0.68 eV off (root mean square), where 0.5 was allowed and predicting no change gives 0.70. A change of insulator was 0.69 eV off for electrons, against 0.64, and 0.87 for holes, against 0.92. Without silica, both were about twice as far off as predicting no change. Against internal photoemission, the conduction edges of insulators other than silica lay 0.5 eV too low on silicon, on average, and 0.5 eV too high on germanium. Barriers for holes were 0.7 eV too high on average, and Al₂O₃'s and HfO₂'s on silicon 0.9 to 2.3 eV too high. Nine of the alloy channels weren't compared, SiGe among them. The channel's gap, which the barrier for electrons subtracts, is unchecked, as are the density, the permittivity and the bonds.", "properties": {}}, "caveats": ["The potential feels no long-range field, and it sets where the ions near the interface end up, and so the interface's dipole. Melting eight pairs again in r²SCAN moved their mean barriers by up to 0.7 eV, and the standard errors leave that out.", "A stack has a gap if r²SCAN gives it over 0.3 eV at its one k-point. The others are averaged in, and the mean is unsound if they are the majority.", "By our own rule, a cell is partly crystallised if its cations' strongest Bragg peak is over half a perfect crystal's. Glassy ones have 0.15 to 0.4 of it, and some lie between.", "The hybrid's gaps of these glasses can miss those of real films by about 2 eV either way. Silica's is 9.9 eV against a measured 8.9 (Afanas'ev and Stesmans, 2000)."], "percent_of_stacks_with_a_gap": 80.0, "channel_gap_ev": 2.221, "values": {"electron_barrier_ev": 3.968, "hole_barrier_ev": 3.085, "insulator_gap_ev": 9.274, "density_g_cm3": 2.424, "optical_permittivity": 2.179}, "standard_errors_of_sampling": {"electron_barrier_ev": 0.233, "hole_barrier_ev": 0.212, "insulator_gap_ev": 0.193, "density_g_cm3": 0.059, "optical_permittivity": 0.029}, "standard_deviation_between_stacks_ev": 0.618, "with_the_glass_edges_from": {"r2scan": {"electron_barrier_ev": 2.724, "hole_barrier_ev": 0.605}, "hse06": {"electron_barrier_ev": 3.001, "hole_barrier_ev": 1.454}, "dielectric_dependent_pbe0_at_rest": {"electron_barrier_ev": 4.134, "hole_barrier_ev": 3.241}}, "partly_crystallised_but_counted_with_the_rest": {"stacks": "0 of 10", "cells_of_the_glass": "0 of 6"}, "definitions": "The barrier for holes is the channel's valence edge less the insulator's, and that for electrons is the insulator's conduction edge less the channel's. By our own rule, the glass's valence edge passes over one filled level for every 20 anions, which in oxides usually puts it 0.2 to 0.7 eV under the highest, and with nitrogen can put it further. Its conduction edge passes over up to as many empty levels that are spread over fewer than ten atoms.", "run_times": ["r²SCAN and HSE06 on the channel's crystal in our DFT code (8 atoms): 9 s on 16 vCPUs (AMD EPYC).", "melt, quench and vibrations of the glass with PET-MAD, 6 runs (112 atoms): 2,803 to 3,543 s each on 4 vCPUs (AMD EPYC).", "r²SCAN relaxation of the glass in our DFT code, 6 runs (112 atoms): 217 to 678 s each on 16 vCPUs (AMD EPYC).", "levels of the glass in our DFT code, once with HSE06 and twice with dielectric-dependent PBE0, 6 runs (112 atoms): 293 to 518 s each on 16 vCPUs (AMD EPYC, Intel Xeon).", "melt and quench of the insulator on the channel with PET-MAD, 10 runs (236 atoms): 594 to 3,563 s each on 16 vCPUs (AMD EPYC, Intel Xeon).", "r²SCAN relaxation of the stack in our DFT code, 10 runs (236 atoms): 132 to 321 s each on 16 vCPUs (AMD EPYC)."]}